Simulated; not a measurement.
{"formula": "Y2O3", "space_group": "Ia-3", "property": "a dopant's or impurity's charge states, levels and formation energy", "of": {"defect": "Ti on Y's site", "site": ["Y", "8a", 0, 0, 0]}, "series": ["Guests on Y's site in Y2O3 (Ia-3)", "Ti on Y's site in different crystals"], "results": {"r²SCAN": {"method": {"name": "r²SCAN supercell at one k-point, searched from several starting structures in PBEsol, corrected for its size, and set against HSE06's band edges, with the energies of the states that are stable or nearly so from a larger supercell of 160 atoms", "program": "VASP 6.6.1 for the supercells and the alignment of the band edges, and our DFT code for the host's permittivities, gap in HSE06 and competing phases, with our own scripts for the search, the relaxations and the size correction", "known_error": "As it's run here, against 45 measured levels of 3d metals on a site (19 in Si or Ge), this method was 0.21 eV off on average, or 17% of the gap (101% at worst), and mostly too high, where guessing mid-gap is 24% off. Any that it didn't find in the gap (8) count as at its edge. That missed our pass mark, since it often mistook the change from one guest to another. As it's run here, 30 levels of 3d metals were 0.19 eV from measured ones on average, or 22% of their mean depth, and mostly too high. Any that it didn't find in the gap (1) count as at its edge. The tests of the method as it's run here weren't blind: the calculation, and our rules for which values count, were refined after results on those cases had been seen, though nothing was fitted to them. With earlier builds and no larger supercell, a blind test passed our mark on 28 levels of Ti to Cu, nearly all in tetrahedral semiconductors, whose depths were 0.18 eV from measured ones on average (21% of the mean depth), though both in gaps of over 3.5 eV were 0.8 eV too high. Formation energies were checked only for 8 interstitial 3d metals in Si, and were 0.43 eV (16%) from measured ones on average, and mostly too low.", "formation_energies": "They are VASP's, all lowered by 0.10 eV, which is our DFT code's difference from it on single points at a charge of +1, each with its own elements. That is because VASP's PAW files here are lighter."}, "values": {"host_band_gap_in_HSE06_eV": 5.65, "stable_charges": [1, 0, -1], "further_charges_may_be_stable": true, "transition_levels": [{"charges": "+1/0", "above_valence_band_eV": 3.98, "below_conduction_band_eV": 1.67}, {"charges": "0/-1", "above_valence_band_eV": 5.26, "below_conduction_band_eV": 0.39}], "formation_energy_with_fermi_level_at_valence_band_top_eV": {"+1": -3.11, "0": 0.87, "-1": 6.13}, "formation_energy_with_fermi_level_in_mid_gap_eV": -0.29, "growth_for_these_energies": {"favours_the_defect": "most", "chemical_potentials_from_elements_at_0_K_eV": {"Ti": -0.66, "Y": -2.23}, "in_equilibrium_with": ["solid TiO from the Materials Project", "solid Y₂TiO₅ from the Materials Project"]}, "unpaired_electrons": {"+1": 0, "0": 1, "-1": 2}, "capture_of_a_carrier": {"charge_before": 0, "captures": "hole", "zero_phonon_line_eV": 3.98, "relaxation_energy_eV": 1.09, "mean_phonon_energy_meV": 62, "huang_rhys_factor": 17.4, "classical_barrier_to_nonradiative_capture_eV": 1.93, "emission_peak_if_radiative_eV": 2.9, "emission_width_at_300_K_eV": 0.67}}, "bader_charges": {"method": "Bader's partition of r²SCAN's density in our DFT code, on VASP's structures and spins, in units of e. They are usually much smaller than formal charges.", "doubt": "For this defect, or for many in silicon, our DFT code warned of the partition, or left some electrons in basins without a nucleus. So all these charges may be far off.", "by_the_cell's_charge": {"+1": {"guest": 2.36, "atom_that_it_replaces": 2.22, "nearest_neighbours": [{"element": "O", "count": 6, "mean_charge": -1.4, "in_the_perfect_crystal": -1.47}]}, "0": {"guest": 2.03, "atom_that_it_replaces": 2.22, "nearest_neighbours": [{"element": "O", "count": 6, "mean_charge": -1.44, "in_the_perfect_crystal": -1.47}]}, "−1": {"guest": 1.62, "atom_that_it_replaces": 2.22, "nearest_neighbours": [{"element": "O", "count": 6, "mean_charge": -1.47, "in_the_perfect_crystal": -1.47}]}, "−2": {"guest": 2.0, "atom_that_it_replaces": 2.22, "nearest_neighbours": [{"element": "O", "count": 6, "mean_charge": -1.45, "in_the_perfect_crystal": -1.47}]}}}, "second_code": {"method": "Our DFT code repeated the stable states in r²SCAN as single points on VASP's structures and spins, with its own PAW files and its own energies of the elements. It then searched each for a lower electronic state, with the spin free and the atoms held. The structures, the band edges, any change in a larger supercell and any hydrogen-like estimate are taken from the first calculation, so those aren't checked.", "levels_above_valence_band": {"(+1/0)": {"VASP_eV": 3.98, "dft_eV": 3.99, "difference_as_percent_of_the_gap": 0.1}, "(0/−1)": {"VASP_eV": 5.26, "dft_eV": 5.29, "difference_as_percent_of_the_gap": 0.4}}, "formation_energy_from_the_elements_in_mid_gap": {"VASP_eV": 1.39, "dft_eV": 1.29, "difference_as_percent": -7.3}, "search_by_charge": {"+1": "It found no state more than 0.05 eV lower.", "0": "It found no state more than 0.05 eV lower.", "−1": "It found no state more than 0.05 eV lower.", "−2": "It found no state more than 0.05 eV lower."}}, "g0w0": {"method": "Our DFT code ran G₀W₀ from r²SCAN, without spin–orbit coupling, on the host's own cell, with a k-mesh of 2×2×2, and on the defect's closed shells, with the supercell's 80 sites and one k-point. A closed shell's quasiparticle gives the level with the atoms held, and our own code corrects that for the cell's size, taking its charge as a point. VASP's energy of the relaxation that follows is added where an electron leaves, and subtracted where one arrives. A level that takes several electrons at once is the mean of its steps. These levels weren't converged in the cell's size or checked against measurements, and a d or f level can depend strongly on the functional from which G₀W₀ starts.", "host's_gap_eV": 6.19, "levels": {"(+1/0)": {"r²SCAN's_level_as_percent_of_HSE06's_gap": 70, "G₀W₀'s_level_above_its_valence_band_eV": 4.02, "as_percent_of_its_gap": 65, "steps": [{"from_charge": 1, "to_charge": 0, "G₀W₀'s_level_with_the_atoms_held_eV": 5.01, "r²SCAN's_relaxation_energy_eV": 1.0, "change_in_a_larger_supercell_eV": 0.01}]}}}}, "HSE06": {"method": {"name": "HSE06 supercell at one k-point, with the atoms relaxed from where r²SCAN left them after a search in PBEsol, and corrected for its size, with r²SCAN's changes of energy in a larger supercell of 160 atoms", "program": "Our DFT code, after the semilocal runs in VASP 6.6.1, with our own scripts for the search, the relaxations and the size correction", "known_error": "As it's run here, against 45 measured levels of 3d metals on a site (19 in Si or Ge), this method was 0.18 eV off on average, or 16% of the gap (101% at worst), where guessing mid-gap is 24% off. Any that it didn't find in the gap (7) count as at its edge. That missed our pass mark, since it often mistook the change from one guest to another. As it's run here, 30 levels of 3d metals were 0.18 eV from measured ones on average, or 21% of their mean depth. Any that it didn't find in the gap (5) count as at its edge. The tests of the method as it's run here weren't blind: the calculation, and our rules for which values count, were refined after results on those cases had been seen, though nothing was fitted to them."}, "values": {"host_band_gap_eV": 5.65, "stable_charges": [1, 0, -1], "further_charges_may_be_stable": true, "transition_levels": [{"charges": "+1/0", "above_valence_band_eV": 3.65, "below_conduction_band_eV": 2.0}, {"charges": "0/-1", "above_valence_band_eV": 5.24, "below_conduction_band_eV": 0.41}], "capture_of_a_carrier": {"charge_before": 0, "captures": "hole", "zero_phonon_line_eV": 3.65, "relaxation_energy_eV": 1.24, "mean_phonon_energy_meV": 64, "huang_rhys_factor": 19.5, "classical_barrier_to_nonradiative_capture_eV": 1.17, "emission_peak_if_radiative_eV": 2.41, "emission_width_at_300_K_eV": 0.72}}}, "DD-RSH-CAM": {"method": {"name": "DD-RSH-CAM supercell at one k-point, with the atoms relaxed from where r²SCAN left them after a search in PBEsol, and corrected for its size, with r²SCAN's changes of energy in a larger supercell of 160 atoms", "program": "Our DFT code, after the semilocal runs in VASP 6.6.1, with our own scripts for the search, the relaxations and the size correction", "known_error": "As it's run here, against 42 measured levels of 3d metals on a site (19 in Si or Ge), this method was 0.23 eV off on average, or 19% of the gap (89% at worst), where guessing mid-gap is 24% off. Any that it didn't find in the gap (7) count as at its edge. That missed our pass mark, since it often mistook the change from one guest to another. It gave no value for 3 more. As it's run here, 27 levels of 3d metals were 0.44 eV from measured ones on average, or 51% of their mean depth. We count that as a miss. Any that it didn't find in the gap (7) count as at its edge. It gave no value for 3 more, which may be the harder ones. The tests of the method as it's run here weren't blind: the calculation, and our rules for which values count, were refined after results on those cases had been seen, though nothing was fitted to them."}, "values": {"host_band_gap_eV": 7.08, "stable_charges": null, "transition_levels": [{"charges": "+1/0", "above_valence_band_eV": 4.29, "below_conduction_band_eV": 2.79}, {"charges": "0/-1", "above_valence_band_eV": 6.24, "below_conduction_band_eV": 0.85}, {"charges": "-1/-3", "above_valence_band_eV": null, "below_conduction_band_eV": null}], "capture_of_a_carrier": {"charge_before": 0, "captures": "hole", "zero_phonon_line_eV": 4.29, "relaxation_energy_eV": 1.41, "mean_phonon_energy_meV": 65, "huang_rhys_factor": 21.7, "classical_barrier_to_nonradiative_capture_eV": 1.47, "emission_peak_if_radiative_eV": 2.88, "emission_width_at_300_K_eV": 0.77}}}}, "agreement": "The functionals r²SCAN and HSE06 agree that this defect can turn positive (a donor level) or negative (an acceptor level), and that it is stable at a charge of +1, 0 and −1. A level counts here however deep it is, and needn't dope the crystal. Further charges may be stable in each. The defect has no settled list of charges in DD-RSH-CAM. Of the levels that can be compared, (+1/0) differs most: r²SCAN, HSE06 and DD-RSH-CAM put it 70%, 65% and 61% of the way up their gaps, and differ by 9% of the gap. Levels that aren't settled in DD-RSH-CAM are left out of this comparison, and may differ more. These results aren't independent: the hybrids start from r²SCAN's structures and spins, or from each other's, and try no other charge, and r²SCAN takes HSE06's band edges.", "formation_energy_from_the_elements_in_mid_gap": {"about": "The guest comes from its element at 0 K, and any atom that it replaces returns to its own, so no compound limits their chemical potentials. The Fermi level is in the middle of HSE06's gap, and each method has its own lowest charge there. The elements have r²SCAN's structures and magnetic orders in each method, but for weak moments and moves worth under 0.05 eV, and any change that r²SCAN found in a larger supercell is added in each. Unless it's noted otherwise, the r²SCAN and rev-vdW-DF2 values are VASP's, shifted by our DFT code's difference from it on single points in r²SCAN. The HSE06 value comes from the same code and supercells as its levels, with no dispersion forces. The rev-vdW-DF2 value comes from single points in VASP on r²SCAN's structures and spins, at each charge within 0.5 eV of the lowest in r²SCAN. HSE06's and rev-vdW-DF2's formation energies haven't been checked against measurements. HSE06's value rests on elemental Ti and Y, and a hybrid is poorly suited to a metal with partly filled d bands.", "r²SCAN": {"program": "VASP, shifted towards our DFT code", "charge": 1, "energy_eV": 1.29}, "HSE06": {"program": "our DFT code", "charge": 1, "energy_eV": 1.29, "by_charge_with_fermi_level_at_valence_band_top_eV": {"+1": -1.53, "0": 2.12, "−1": 7.36}}, "rev-vdW-DF2": {"program": "VASP, shifted towards our DFT code", "charge": 1, "energy_eV": 1.39}, "agreement": {"on_the_sign": "they agree", "spread_eV": 0.1, "spread_as_percent_of_the_mean_size": 8}}, "explaining_quantities": {"about": "These are for the first supercell, and the charges that came out stable, except those whose energy is only an estimate. Each functional relaxes from the last one's structure, and stops once it's predicted to gain under 8 meV more (16 in r²SCAN, after its first step), so distances may be a few hundredths of an Å off its own minimum, or still the last one's. One k-point can split bonds that should be equal, by as much as 6% for a soft centre in a narrow gap, and so a splitting of that size doesn't show a real distortion. A guest's move off its site may be false too. Orbitals are Kohn–Sham ones at the supercell's one k-point, which misses the band edges, and count from that functional's own valence-band top with no correction for the cell's charge, so they aren't transition levels. The nearest atoms needn't all be bonded.", "host_band_edges_on_r²SCAN's_structure_with_the_mean_potentials_aligned": {"r²SCAN": {"valence_band_top_eV": 0.0, "conduction_band_bottom_eV": 4.67}, "HSE06": {"valence_band_top_eV": -0.74, "conduction_band_bottom_eV": 4.92}}, "host_static_permittivity_in_r²SCAN_principal_values": [12.8, 12.8, 12.8], "r²SCAN": {"moments_and_shares": "within VASP's atomic spheres", "nearest_atoms_of_the_replaced_atom_Å": {"O": [2.28, 2.28, 2.28, 2.28, 2.28, 2.28]}, "by_charge": {"+1": {"no_atom_moved_in_this_functional": true, "nearest_atoms_Å": {"O": [2.02, 2.03, 2.04, 2.05, 2.06, 2.08]}, "guest_off_its_site_Å": 0.02, "largest_move_of_a_host_atom_Å": 0.27, "the_cell's_moment_μB": 0, "highest_filled_orbital": {"eV": -0.06, "percent_on_the_guest": 0}, "lowest_empty_orbital": {"eV": 3.47, "percent_on_the_guest": 86}}, "0": {"no_atom_moved_in_this_functional": true, "nearest_atoms_Å": {"O": [2.13, 2.14, 2.14, 2.14, 2.15, 2.15]}, "guest_off_its_site_Å": 0.0, "largest_move_of_a_host_atom_Å": 0.16, "the_cell's_moment_μB": 1, "moment_on_the_guest_μB": 0.88, "highest_filled_orbital": {"eV": 3.35, "percent_on_the_guest": 86}, "lowest_empty_orbital": {"eV": 4.45, "percent_on_the_guest": 88}}, "-1": {"nearest_atoms_Å": {"O": [2.24, 2.25, 2.25, 2.25, 2.27, 2.27]}, "guest_off_its_site_Å": 0.02, "largest_move_of_a_host_atom_Å": 0.07, "the_cell's_moment_μB": 2, "moment_on_the_guest_μB": 1.54, "highest_filled_orbital": {"eV": 4.5, "percent_on_the_guest": 88}, "lowest_empty_orbital": {"eV": 5.02, "percent_on_the_guest": 3}}, "-2": {"is_settled": false, "nearest_atoms_Å": {"O": [2.05, 2.06, 2.15, 2.16, 2.17, 2.2]}, "guest_off_its_site_Å": 0.01, "largest_move_of_a_host_atom_Å": 0.26, "the_cell's_moment_μB": 3, "moment_on_the_guest_μB": 0.92, "highest_filled_orbital": {"eV": 3.88, "percent_on_the_guest": 7}, "lowest_empty_orbital": {"eV": 4.62, "percent_on_the_guest": 85}}}}, "HSE06": {"moments_and_shares": "Hirshfeld's and Voronoi's, in our DFT code", "nearest_atoms_of_the_replaced_atom_Å": {"O": [2.28, 2.28, 2.28, 2.28, 2.28, 2.28]}, "by_charge": {"+1": {"nearest_atoms_Å": {"O": [2.01, 2.01, 2.02, 2.03, 2.05, 2.06]}, "guest_off_its_site_Å": 0.02, "largest_move_of_a_host_atom_Å": 0.29, "the_cell's_moment_μB": 0, "highest_filled_orbital": {"eV": -0.05, "percent_on_the_guest": 0}, "lowest_empty_orbital": {"eV": 4.94, "percent_on_the_guest": 76}}, "0": {"nearest_atoms_Å": {"O": [2.14, 2.14, 2.15, 2.15, 2.15, 2.15]}, "guest_off_its_site_Å": 0.0, "largest_move_of_a_host_atom_Å": 0.15, "the_cell's_moment_μB": 1, "moment_on_the_guest_μB": 0.89, "highest_filled_orbital": {"eV": 2.75, "percent_on_the_guest": 79}, "lowest_empty_orbital": {"eV": 5.96, "percent_on_the_guest": 1}}, "-1": {"nearest_atoms_Å": {"O": [2.28, 2.28, 2.28, 2.28, 2.3, 2.3]}, "guest_off_its_site_Å": 0.0, "largest_move_of_a_host_atom_Å": 0.05, "the_cell's_moment_μB": 2, "moment_on_the_guest_μB": 1.67, "highest_filled_orbital": {"eV": 4.21, "percent_on_the_guest": 81}, "lowest_empty_orbital": {"eV": 6.04, "percent_on_the_guest": 1}}}}, "DD-RSH-CAM": {"moments_and_shares": "Hirshfeld's and Voronoi's, in our DFT code", "nearest_atoms_of_the_replaced_atom_Å": {"O": [2.28, 2.28, 2.28, 2.28, 2.28, 2.28]}, "by_charge": {"+1": {"is_settled": false, "nearest_atoms_Å": {"O": [1.99, 2.0, 2.01, 2.02, 2.03, 2.04]}, "guest_off_its_site_Å": 0.02, "largest_move_of_a_host_atom_Å": 0.3, "the_cell's_moment_μB": 0, "highest_filled_orbital": {"eV": -0.06, "percent_on_the_guest": 0}, "lowest_empty_orbital": {"eV": 6.97, "percent_on_the_guest": 69}}, "0": {"is_settled": false, "nearest_atoms_Å": {"O": [2.14, 2.14, 2.15, 2.15, 2.15, 2.15]}, "guest_off_its_site_Å": 0.0, "largest_move_of_a_host_atom_Å": 0.15, "the_cell's_moment_μB": 1, "moment_on_the_guest_μB": 0.91, "highest_filled_orbital": {"eV": 1.97, "percent_on_the_guest": 76}, "lowest_empty_orbital": {"eV": 7.42, "percent_on_the_guest": 1}}, "-1": {"is_settled": false, "nearest_atoms_Å": {"O": [2.3, 2.3, 2.3, 2.31, 2.31, 2.31]}, "guest_off_its_site_Å": 0.0, "largest_move_of_a_host_atom_Å": 0.05, "the_cell's_moment_μB": 2, "moment_on_the_guest_μB": 1.73, "highest_filled_orbital": {"eV": 3.92, "percent_on_the_guest": 82}, "lowest_empty_orbital": {"eV": 7.51, "percent_on_the_guest": 1}}, "-3": {"is_settled": false, "nearest_atoms_Å": {"O": [2.05, 2.05, 2.06, 2.18, 2.18, 2.18]}, "guest_off_its_site_Å": 0.03, "largest_move_of_a_host_atom_Å": 0.26, "the_cell's_moment_μB": 4, "moment_on_the_guest_μB": 0.92, "highest_filled_orbital": {"eV": 4.92, "percent_on_the_guest": 1}, "lowest_empty_orbital": {"eV": 7.33, "percent_on_the_guest": 0}}}}}, "structure": {"host": {"relaxed_in": "r²SCAN", "relaxed_by": "our DFT code", "cell": {"a": 10.609}, "sites": [["Y", "8a", 0, 0, 0], ["Y", "24d", 0.2826, 0, 0.25], ["O", "48e", 0.0983, 0.1408, 0.6299]], "starting_structure": "a measured one from the Crystallography Open Database"}, "defect_in_r²SCAN": {"supercell_vectors_Å": [[0.0, 0.0, -10.609], [0.0, 10.609, 0.0], [10.609, 0.0, 0.0]], "the_16_nearest_atoms_from_the_guest_by_charge_Å": {"+1": [["O", -0.84, 1.33, 1.27], ["O", 1.34, 1.26, -0.85], ["O", 1.28, -0.86, 1.34], ["O", -1.29, 0.83, -1.36], ["O", -1.36, -1.3, 0.84], ["O", 0.85, -1.37, -1.3], ["Y", -2.62, 2.24, 0.01], ["Y", -2.26, -0.04, 2.61], ["Y", -0.03, 2.6, -2.27], ["Y", 0.01, -2.63, 2.24], ["Y", 2.25, 0.0, -2.63], ["Y", 2.61, -2.27, -0.04], ["Y", 0.04, 2.63, 2.98], ["Y", 2.64, 2.97, 0.03], ["Y", 2.99, 0.02, 2.63], ["Y", -2.99, -0.06, -2.66]], "0": [["O", -1.39, -1.31, 0.94], ["O", 1.39, 1.31, -0.95], ["O", -1.32, 0.95, -1.4], ["O", 1.32, -0.95, 1.4], ["O", -0.95, 1.4, 1.32], ["O", 0.95, -1.4, -1.32], ["Y", -2.26, -0.01, 2.61], ["Y", 0.02, -2.61, 2.26], ["Y", -0.02, 2.61, -2.27], ["Y", 2.26, 0.01, -2.62], ["Y", -2.61, 2.27, 0.02], ["Y", 2.62, -2.27, -0.02], ["Y", -2.63, -2.97, -0.02], ["Y", 2.97, 0.02, 2.63], ["Y", -2.97, -0.02, -2.63], ["Y", 2.63, 2.97, 0.02]], "-1": [["O", -1.47, -1.35, 1.03], ["O", -1.37, 1.03, -1.46], ["O", 1.38, -1.0, 1.47], ["O", 1.48, 1.37, -1.01], ["O", 1.05, -1.47, -1.37], ["O", -1.03, 1.49, 1.38], ["Y", 0.02, -2.6, 2.26], ["Y", 0.0, 2.62, -2.24], ["Y", 2.27, 0.01, -2.6], ["Y", -2.26, 0.01, 2.62], ["Y", 2.62, -2.27, 0.0], ["Y", -2.6, 2.29, 0.02], ["Y", -2.61, -2.95, 0.0], ["Y", 0.01, -2.62, -2.96], ["Y", -2.97, 0.0, -2.61], ["Y", 0.01, 2.64, 2.97]], "-2, not settled": [["O", 1.31, -0.88, 1.31], ["O", 1.29, 1.33, -0.9], ["O", 0.96, -1.39, -1.33], ["O", -1.4, -1.32, 0.98], ["O", -1.35, 0.96, -1.4], ["O", -0.99, 1.42, 1.35], ["Y", 2.32, 0.1, -2.55], ["Y", -0.03, 2.61, -2.26], ["Y", 2.61, -2.26, -0.02], ["Y", 0.1, -2.55, 2.33], ["Y", -2.62, 2.27, 0.03], ["Y", -2.29, -0.01, 2.62], ["Y", -2.61, -2.95, 0.01], ["Y", 0.01, -2.61, -2.96], ["Y", -2.96, -0.02, -2.62], ["Y", 0.01, 2.63, 2.97]]}}}, "notes": {"on all the methods": ["Charges from +1 to −3 were calculated, in a supercell of 80 atoms whose images lie 10.6 Å apart. There, at one mean-value k-point, away from Γ, VASP relaxed 90 defect structures with PBEsol, and then, with r²SCAN, the best at each charge that the defect held. A relaxation stops, often at its first step in the second functional, once it is predicted to gain under 4 meV more in the first or 8 meV in the second (16 after its first step), and that gain is counted. One that runs out of steps may have up to 50 meV left. The size correction (after Kumagai and Oba) uses a static permittivity of 12.8. Of the structures in PBEsol, 36 began from random distortions on the reported site, at charges of +1, 0, −1, −2 and −3. Where PBEsol left other forms near the best there, the lowest few were relaxed in r²SCAN too. That stage, with its finds carried to nearby charges, lowered the first supercell's own state by 0.43 eV at −3. Each of two sites of Y had its own search through the charges. The numbers here are for the site Y1, on which the defect costs least in r²SCAN, to within 0.05 eV, at a charge of 0.", "The levels on the other site are only for information, and are from r²SCAN's energies in the first supercell, counted from HSE06's valence-band top. On Y2 it costs 0.03 eV more in mid-gap, and has (+1/0) at 4.15 eV; (0/−1) at 5.18 eV; (−1/−2) at 5.40 eV.", "Only the nearest neighbours are listed, so longer bonds may be left out.", "An element's sites are numbered in the order in which the structure lists them.", "Every value leaves out spin–orbit coupling, which in r²SCAN hardly changes the host's gap.", "The host was relaxed with its symmetry kept. On a coarser k-mesh that both codes took, VASP's gap with the supercell's PAW files differs from our DFT code's in HSE06 by −0.007 eV (−0.1%), and in DD-RSH-CAM by −0.018 eV (−0.3%).", "DD-RSH-CAM's share of exact exchange comes from the electronic permittivity in r²SCAN, and wasn't made self-consistent. Fitted to the screening in the random-phase approximation on r²SCAN's bands, its inverse range is 1.37 Å⁻¹.", "The search can still miss a lower structure. In 91 settled defects of a random sample, twelve further random starting structures at each charge that they held lowered the least energy at some Fermi level by over 0.1 eV in 11, in r²SCAN's first supercell. The median of those falls was 0.4 eV (17% of the gap), and the largest 1.9 eV. Counting unstable charges too, 27 of 424 states fell by over 0.1 eV. This record's values include no such further random structures.", "At a charge of −3, the stage with random starts replaced the search's earlier state, for a gain of under 0.5 eV. That earlier state didn't go on to any larger supercell or hybrid, where it could be the lower. ", "To scale any error here, 0.1 eV is 1.8% of this crystal's gap in HSE06. The tests and other runs of ours that the methods' notes cite mostly used earlier builds of the programs."], "on r²SCAN": ["Aligned by the mean electrostatic potential, HSE06's valence-band top lies 0.74 eV below r²SCAN's, and its conduction-band bottom 0.24 eV above r²SCAN's, whose gap is 4.67 eV with the supercell's settings. Unless it is said below, a deep level stays put while those edges move, so its depth changes by that edge's shift.", "With r²SCAN, VASP also relaxed the states that are stable or nearly so in a larger supercell, of 160 atoms whose images lie 15.0 Å apart, and corrected them likewise. That changed their energies by −0.01 eV at +1, 0.00 eV at 0, +0.02 eV at −1, +0.03 eV at −2 and +0.09 eV at −3. The results include those changes, while the structures and the relaxation that follows a capture are the first cell's. Any other charge takes the change of the nearest one that was repeated. Counting from the valence-band top, the first cell alone gave (+1/0) at 3.97 eV; (0/−1) at 5.25 eV; (−1/−2) at 5.53 eV; (−2/−3) at 5.61 eV. Not all of that is settled.", "At a charge of +1, it has 6 O at 2.02 to 2.08 Å, where Y had 6 O at 2.28 Å. At a charge of 0, with one unpaired electron and 97% of the atoms' spin on one Ti, it has 6 O at 2.14 Å, where Y had 6 O at 2.28 Å. At a charge of −1, with two unpaired electrons and 92% of the atoms' spin on one Ti, it has 6 O at 2.24 to 2.27 Å, where Y had 6 O at 2.28 Å. At a charge of −2, with three unpaired electrons and 45% of the atoms' spin on one Ti, it has 6 O at 2.05 to 2.20 Å, where Y had 6 O at 2.28 Å.", "At a charge of 0 the defect can capture a hole from the valence-band top, which frees 3.98 eV. The atoms then move, by 1.5 amu^½ Å in mass-weighted distance, and give 1.09 eV to phonons, so the emission peaks at 2.90 eV. Of that relaxation, 0.34 eV is the correction for the cell's size, mostly for the ions' polarisation beyond it. The motion and its forces are only those within the cell. By the forces that set off that motion, the phonons' mean energy is 62 meV, and so the Huang–Rhys factor is 17. That makes the band 0.61 eV wide at half its height in the cold, and 0.67 eV at 300 K. The two states' parabolas cross 1.9 eV up, which is the classical barrier to capture without light. Any error in HSE06's gap passes into these energies. Stiff modes rule the phonons' mean energy, so the Huang–Rhys factor is a lower bound. This isn't the light of a transition within Ti's own d or f shells, which wasn't calculated. The hole is taken from its band's edge, though by this method it first traps itself in this crystal, by 0.51 eV, which would lower the zero-phonon line by as much. In our tests of an earlier version of this method in GaN, emission peaks were 0.15 to 0.9 eV too low, or 4 to 26% of its gap.", "Where Ti has a partly filled d or f shell, its levels are less sure, since r²SCAN misplaces such a shell. The spin isn't settled, since in the first supercell, with one unpaired electron the charge of −2 lies only about 0.02 eV higher than with three.", "At a charge of −2, but for the move of the conduction-band bottom to HSE06's, electrons are bound hardly more deeply than in the perfect crystal, if at all, and may lie on the host. So that charge isn't counted. Whether a charge more negative than −1 is stable isn't known, since that turns on an energy that this method can't give.", "These numbers aren't settled, and are only for information. With the Fermi level at the valence-band top, the formation energy came out at 11.68 eV at a charge of −2 and 17.34 eV at −3. Counted from the valence-band top, the runs put the level (−1/−2) at 5.54 eV.", "O₂ is taken as no richer than at 1000 K and 1 bar, and all else is at 0 K. With the Fermi level less than 3.11 eV above the valence-band top its energy is below zero, so it would form until it had pushed the Fermi level back.", "By this method, the last electron at a charge of −1 is bound hardly more deeply, if at all, than one that traps itself in the perfect crystal, which gains perhaps 0.41 eV with its self-interaction avoided. So it may belong or pass to the host, and that charge may not be stable. HSE06 often makes so wide a gap too narrow, by a few tenths of an eV or, in the widest, by over 2 eV, so levels may lie further from one edge or both than is given, and one just inside the true gap may be missed. The edges' error also passes into the formation energies of charged states, and of those with a shallow or localised carrier.", "The search was cut short on the side of more negative charges, so one that isn't counted may be stable near the conduction band.", "The chemical potentials rest on energies at 0 K in r²SCAN, by our DFT code, of the elements, the host and any competing phases, each relaxed within its symmetry and searched for lower magnetic states in small cells. Those phases were picked from lists of known and predicted crystals by earlier calculations and learned potentials' estimates, so one may have been missed. Unmeasured cells that seem to be only the host with a little of the guest weren't counted."], "on HSE06": ["Our DFT code then relaxed the perfect cell and seven of the defect's structures in HSE06, on the same lattice. The perfect cell's atoms hardly moved. The valence-band top and the gap of 5.65 eV are HSE06's by our DFT code for the crystal's own cell, whose atoms were relaxed likewise, but on a k-mesh and with its symmetry kept. That hardly changed the gap.", "The study in r²SCAN has these doubts. At a charge of −2, but for the move of the conduction-band bottom to HSE06's, electrons are bound hardly more deeply than in the perfect crystal, if at all, and may lie on the host. So that charge isn't counted. Whether a charge more negative than −1 is stable isn't known, since that turns on an energy that this method can't give. The hybrid started only from its structures, so a level beside a charge of −2 isn't settled here either.", "At each structure's end our DFT code searched for a lower electronic state, with the net spin free. The atoms were held in that search, so it can miss a state that is lower only once they have moved. For the states that count it found none more than 0.03 eV lower.", "With r²SCAN, VASP also relaxed the states that are stable or nearly so in a larger supercell, of 160 atoms whose images lie 15.0 Å apart, and corrected them likewise. That changed their energies by −0.01 eV at +1, 0.00 eV at 0, +0.02 eV at −1, +0.03 eV at −2 and +0.09 eV at −3. HSE06 wasn't run in that cell, and its energies at those charges are given the same changes. Any other charge takes the change of the nearest one that was repeated.", "As the Fermi level rises through the gap, the defect's charge goes from +1 to 0, then −1. (+1/0) lies 3.65 eV above the valence-band top and 2.00 eV below the conduction-band bottom. (0/−1) lies 5.24 eV above the valence-band top and 0.41 eV below the conduction-band bottom.", "Counting from the valence-band top, the study from r²SCAN's energies, in the same gap, has (+1/0) at 3.98 eV; (0/−1) at 5.26 eV; (−1/−2) at 5.54 eV. Not all of that study's levels are settled.", "At a charge of +1, it has 6 O at 2.01 to 2.06 Å, where Y had 6 O at 2.28 Å. At a charge of 0, with one unpaired electron and 90% of the atoms' spin on one Ti, it has 6 O at 2.15 Å, where Y had 6 O at 2.28 Å. At a charge of −1, with two unpaired electrons and 84% of the atoms' spin on one Ti, it has 6 O at 2.28 to 2.30 Å, where Y had 6 O at 2.28 Å.", "The defect's own relaxation in HSE06 gained 0.02 eV at +1, 0.00 eV at 0, 0.04 eV at −1, 0.01 eV at −2 and 0.01 eV at −3.", "At a charge of 0 the defect can capture a hole from the valence-band top, which frees 3.65 eV. The atoms then move, by 1.6 amu^½ Å in mass-weighted distance, and give 1.24 eV to phonons, so the emission peaks at 2.41 eV. Of that relaxation, 0.35 eV is the correction for the cell's size, mostly for the ions' polarisation beyond it. The motion and its forces are only those within the cell. By the forces that set off that motion, the phonons' mean energy is 64 meV, and so the Huang–Rhys factor is 20. That makes the band 0.66 eV wide at half its height in the cold, and 0.72 eV at 300 K. The two states' parabolas cross 1.2 eV up, which is the classical barrier to capture without light. Any error in HSE06's gap passes into these energies. Stiff modes rule the phonons' mean energy, so the Huang–Rhys factor is a lower bound. This isn't the light of a transition within Ti's own d or f shells, which wasn't calculated. This hybrid's light, as it's calculated here, wasn't checked against measurement.", "Where Ti has a partly filled d or f shell, its levels are less sure, since its starting structures and spins come from semilocal functionals, and a hybrid too can misplace such a shell.", "In the study in r²SCAN, the last electron at a charge of −1 is bound hardly more deeply, if at all, than one that traps itself in the perfect crystal, which gains perhaps 0.41 eV with its self-interaction avoided. So it may belong or pass to the host, and that charge may not be stable. HSE06 often makes so wide a gap too narrow, by a few tenths of an eV or, in the widest, by over 2 eV, so levels may lie further from one edge or both than is given, and one just inside the true gap may be missed.", "The search was cut short on the side of more negative charges, so one that isn't counted may be stable near the conduction band."], "on DD-RSH-CAM": ["Our DFT code then relaxed the perfect cell and seven of the defect's structures in DD-RSH-CAM, on the same lattice. The perfect cell's atoms moved by up to 0.01 Å, which gained 0.03 eV, and the defect's structures were given the same moves beforehand. The valence-band top and the gap of 7.08 eV are DD-RSH-CAM's by our DFT code for the crystal's own cell, whose atoms were relaxed likewise, but on a k-mesh and with its symmetry kept. That hardly changed the gap. DD-RSH-CAM's share of exact exchange falls from 100% at short range to 27% at long range, which is the inverse of the crystal's electronic permittivity, and is half way between at 0.3 Å.", "The study in r²SCAN has these doubts. At a charge of −2, but for the move of the conduction-band bottom to HSE06's, electrons are bound hardly more deeply than in the perfect crystal, if at all, and may lie on the host. So that charge isn't counted. Whether a charge more negative than −1 is stable isn't known, since that turns on an energy that this method can't give. The hybrid started only from its structures, so a level beside a charge of −2 isn't settled here either.", "At each structure's end our DFT code searched for a lower electronic state, with the net spin free. The atoms were held in that search, so it can miss a state that is lower only once they have moved. For the states that count it found none more than 0.03 eV lower.", "With r²SCAN, VASP also relaxed the states that are stable or nearly so in a larger supercell, of 160 atoms whose images lie 15.0 Å apart, and corrected them likewise. That changed their energies by −0.01 eV at +1, 0.00 eV at 0, +0.02 eV at −1, +0.03 eV at −2 and +0.09 eV at −3. DD-RSH-CAM wasn't run in that cell, and its energies at those charges are given the same changes. Any other charge takes the change of the nearest one that was repeated.", "As the Fermi level rises through the gap, the defect's charge seems to go from +1 to 0, then −1, then −3. (+1/0) lies 4.29 eV above the valence-band top and 2.79 eV below the conduction-band bottom. (0/−1) lies 6.24 eV above the valence-band top and 0.85 eV below the conduction-band bottom. (−1/−3) isn't settled, and came out 6.78 eV above the valence-band top and 0.30 eV below the conduction-band bottom. It takes more than one electron at once, but there the charge −2 lies 0.02 eV higher, so near that a negative U isn't shown.", "Counting from the valence-band top, the study from r²SCAN's energies, in HSE06's gap of 5.7 eV, has (+1/0) at 3.98 eV; (0/−1) at 5.26 eV; (−1/−2) at 5.54 eV. That puts (+1/0) 1.67 eV, (0/−1) 0.39 eV and (−1/−2) 0.11 eV below HSE06's conduction-band bottom. Not all of that study's levels are settled.", "At a charge of +1, it has 6 O at 1.99 to 2.04 Å, where Y had 6 O at 2.28 Å. At a charge of 0, with one unpaired electron and 91% of the atoms' spin on one Ti, it has 6 O at 2.14 Å, where Y had 6 O at 2.28 Å. At a charge of −1, with two unpaired electrons and 87% of the atoms' spin on one Ti, it has 6 O at 2.30 Å, where Y had 6 O at 2.28 Å. At a charge of −3, with four unpaired electrons, it has 6 O at 2.05 to 2.18 Å, where Y had 6 O at 2.28 Å.", "The defect's own relaxation in DD-RSH-CAM gained 0.04 eV at +1, 0.00 eV at 0, 0.08 eV at −1, 0.02 eV at −2 and 0.02 eV at −3.", "At a charge of 0 the defect can capture a hole from the valence-band top, which frees 4.29 eV. The atoms then move, by 1.8 amu^½ Å in mass-weighted distance, and give 1.41 eV to phonons, so the emission peaks at 2.88 eV. Of that relaxation, 0.35 eV is the correction for the cell's size, mostly for the ions' polarisation beyond it. The motion and its forces are only those within the cell. By the forces that set off that motion, the phonons' mean energy is 65 meV, and so the Huang–Rhys factor is 22. That makes the band 0.71 eV wide at half its height in the cold, and 0.77 eV at 300 K. The two states' parabolas cross 1.5 eV up, which is the classical barrier to capture without light. Any error in DD-RSH-CAM's gap passes into these energies. Stiff modes rule the phonons' mean energy, so the Huang–Rhys factor is a lower bound. This isn't the light of a transition within Ti's own d or f shells, which wasn't calculated. This hybrid's light, as it's calculated here, wasn't checked against measurement.", "Where Ti has a partly filled d or f shell, its levels are less sure, since its starting structures and spins come from semilocal functionals, and a hybrid too can misplace such a shell. That near the conduction-band bottom, and at so high a charge, (−1/−3) may not lie in the gap at all, given the error of the correction for the cell's size. The search stops at a charge of −3, though the defect may have room for more electrons. So a level may be missing where the Fermi level is high.", "In the study in r²SCAN, the last electron at a charge of −1 is bound hardly more deeply, if at all, than one that traps itself in the perfect crystal, which gains perhaps 0.41 eV with its self-interaction avoided. So it may belong or pass to the host, and that charge may not be stable. In our tests on oxides of Zn, Cd or main-group metals, DD-RSH-CAM's gap was usually wider than the measured one, in nine of them by 0.7 eV on average. So this gap may be too wide, and levels may lie nearer one edge or both than is given."]}, "run_times": ["HSE06 single point, with a search for lower states, in our DFT code, 2 runs (80 atoms): 331 to 388 s each on 8 vCPUs (AMD EPYC, Intel Xeon).", "HSE06 relaxation, with a search for lower states, in our DFT code, 8 runs (80 atoms): 232 to 3,613 s each on 8 vCPUs (AMD EPYC, Intel Xeon).", "HSE06 band edges of the host in our DFT code (40 atoms): 54 s on 16 vCPUs (AMD EPYC).", "HSE06 relaxation of the host's own cell in our DFT code (40 atoms): 318 s on 8 vCPUs (Intel Xeon).", "HSE06 band edges of the host in our DFT code (40 atoms): 151 s on 8 vCPUs (Intel Xeon).", "DD-RSH-CAM single point, with a search for lower states, in our DFT code, 2 runs (80 atoms): 528 to 568 s each on 8 vCPUs (AMD EPYC, Intel Xeon).", "DD-RSH-CAM relaxation, with a search for lower states, in our DFT code, 8 runs (80 atoms): 414 to 10,045 s each on 8 vCPUs (AMD EPYC, Intel Xeon).", "DD-RSH-CAM band edges of the host in our DFT code (40 atoms): 93 s on 16 vCPUs (AMD EPYC).", "DD-RSH-CAM relaxation of the host's own cell in our DFT code (40 atoms): 278 s on 8 vCPUs (AMD EPYC).", "DD-RSH-CAM band edges of the host in our DFT code (40 atoms): 675 s on 8 vCPUs (Intel Xeon).", "HSE06 single point of a reference in our DFT code, 2 runs (2 atoms): 32 to 37 s each on 8 vCPUs (AMD EPYC).", "r²SCAN single point, with a search for lower states, in our DFT code, 5 runs (80 atoms): 51 to 559 s each on 8 vCPUs (AMD EPYC, Intel Xeon).", "r²SCAN single point of a reference in our DFT code, 2 runs (2 atoms): 6 to 11 s each on 8 vCPUs (AMD EPYC, Intel Xeon).", "G₀W₀ of the host in our DFT code (40 atoms): 73 s on 16 vCPUs (Intel Xeon).", "G₀W₀ of a doped supercell in our DFT code (80 atoms): 88 s on 16 vCPUs (Intel Xeon)."]}